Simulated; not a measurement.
{"formula": "Li2CaHfCl8", "space_group": "P-1", "property": "electric field gradients and quadrupole couplings", "method": {"name": "r²SCAN+rVV10", "program": "dft", "known_error": "In our tests on 74 crystals, 83 quadrupole couplings of various elements lay typically 10% from the measured ones, and within 25% four times in five, though small ones can be far off."}, "notes": ["The gradients are for atoms at rest. Vzz is the tensor's principal value of largest size. A coupling is the size of eQVzz/h, for the isotope's tabulated quadrupole moment Q (Stone, IAEA, INDC(NDS)-0833, 2021). A site's number counts its element's sites in the structure's order.", "Spin–orbit coupling is left out, which can move the gradients at and beside Hf. In our tests it moved some heavy elements' by next to nothing, and Bi's in Bi₂Se₃ by over half.", "The remaining notes are on the crystal's structure and ground state.", "The gap of a halide in r²SCAN+rVV10 is typically 25 to 35% too narrow, by our tests."], "caution": "Some of these results are doubtful; see the notes after them.", "structure": {"cell": {"a": 6.336, "b": 6.378, "c": 7.882, "alpha": 72.37, "beta": 88.96, "gamma": 78.58}, "sites": [["Li", "2i", 0.4595, 0.3512, 0.1857], ["Ca", "1a", 0, 0, 0], ["Hf", "1b", 0, 0, 0.5], ["Cl", "2i", 0.1226, 0.2231, 0.6676], ["Cl", "2i", 0.1007, 0.2524, 0.2129], ["Cl", "2i", 0.356, 0.7625, 0.5347], ["Cl", "2i", 0.3924, 0.7402, 0.0609]], "relaxed_in": "r²SCAN+rVV10", "starting_structure": "a calculated one from the Alexandria database"}, "values": {"sites": {"Li": {"Vzz_1e21_V_per_m2": 0.082, "asymmetry": 0.24, "isotope": "7Li", "quadrupole_coupling_size_MHz": 0.079, "highest_NQR_line_MHz": 0.04}, "Ca": {"Vzz_1e21_V_per_m2": -2.94, "asymmetry": 0.89, "isotope": "43Ca", "quadrupole_coupling_size_MHz": 2.9, "highest_NQR_line_MHz": 0.568}, "Hf": {"Vzz_1e21_V_per_m2": 16.1, "asymmetry": 0.57, "isotope": "177Hf", "quadrupole_coupling_size_MHz": 1313, "highest_NQR_line_MHz": 272}, "Cl1": {"Vzz_1e21_V_per_m2": -6.25, "asymmetry": 0.87, "Vzz_axis": "at 88° to its shortest bond (to Hf)", "isotope": "35Cl", "quadrupole_coupling_size_MHz": 12.4, "highest_NQR_line_MHz": 6.91}, "Cl2": {"Vzz_1e21_V_per_m2": 6.48, "asymmetry": 0.84, "Vzz_axis": "towards a neighbouring Hf", "isotope": "35Cl", "quadrupole_coupling_size_MHz": 12.8, "highest_NQR_line_MHz": 7.12}, "Cl3": {"Vzz_1e21_V_per_m2": 6.24, "asymmetry": 0.47, "Vzz_axis": "towards a neighbouring Hf", "isotope": "35Cl", "quadrupole_coupling_size_MHz": 12.3, "highest_NQR_line_MHz": 6.38}, "Cl4": {"Vzz_1e21_V_per_m2": 2.76, "asymmetry": 0.72, "Vzz_axis": "at 48° to its shortest bond (to Li)", "isotope": "35Cl", "quadrupole_coupling_size_MHz": 5.45, "highest_NQR_line_MHz": 2.95}}}, "ground_state": {"method": "r²SCAN+rVV10", "program": "dft", "energy_above_hull_meV_per_atom": 50, "magnetic_order": "none"}, "notes_on_the_results": {"notes": ["By Löwdin's projections, Cl1's p orbital along the axis of Vzz holds 1.86 electrons, and the two across it 1.77 each on average; Cl2's p orbital along the axis of Vzz holds 1.76 electrons, and the two across it 1.86 each on average; Cl3's p orbital along the axis of Vzz holds 1.75 electrons, and the two across it 1.86 each on average. These counts move charge from anions to cations, so they compare only between sites with like neighbours, and to about 0.03 electron. In our tests an imbalance of under 0.2 electron followed the gradient poorly.", "Where the asymmetry is near 1, Vzz's sign and axis say little."]}, "run_times": {"this_property": ["r²SCAN+rVV10 single point with electric field gradients (12 atoms, 144 k-points): 16 s on 16 vCPUs (Intel Xeon).", "r²SCAN+rVV10 single point (12 atoms, 144 k-points): 19 s on 16 vCPUs (Intel Xeon).", "Together these used 9.3 vCPU-minutes."]}}